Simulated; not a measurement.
{"formula": "V2O5", "space_group": "Pmmn", "property": "a calculation that gave no result", "of": {"calculation": "a core-hole calculation", "settings": {"element": "V", "functional": "hse06"}}, "method": {"name": "a core-hole calculation in HSE06, for the crystal as relaxed in r²SCAN+rVV10", "program": "dft"}, "notes": ["The remaining notes are on the crystal's structure and ground state.", "A real form can lie above another if it is made at high pressure or temperature. DFT can also misrank two forms, as r²SCAN puts rutile above anatase, and hcp Co above bcc.", "In our tests on thirteen oxides of pentavalent V, the gap in r²SCAN was from 13% narrower than the measured one to 30% wider, and more often wider."], "caution": "The crystal's structure or ground state is in some doubt; see the notes after the results.", "structure": {"origin_choice": 2, "cell": {"a": 3.535, "b": 11.563, "c": 4.222}, "sites": [["V", "4e", 0.25, 0.1018, 0.1119], ["O", "2a", 0.25, 0.25, 0.0065], ["O", "4e", 0.25, 0.1032, 0.4852], ["O", "4e", 0.25, 0.5687, 0.9962]], "relaxed_in": "r²SCAN+rVV10", "starting_structure": "a measured one from the Crystallography Open Database"}, "ground_state": {"method": "r²SCAN+rVV10", "program": "dft", "energy_above_hull_meV_per_atom": 13, "magnetic_order": "none"}, "notes_on_the_results": {"notes": ["The DFT code gave no binding energy, since with the hole the supercell's moments or occupations changed by more than it allows for a hole.", "The remaining notes are on the crystal's structure and ground state.", "The crystal's relaxation began in space group Pmn2_1 with 14 atoms in the primitive cell, and ended within 0.03 Å of the higher symmetry of space group Pmmn.", "The crystal lies 13 meV per atom above another structure of this formula, one from our own calculations in space group P4/n."]}, "run_times": {"this_calculation": ["HSE06 single point (14 atoms, 24 k-points): 9 s on 16 vCPUs (AMD EPYC).", "r²SCAN DFPT permittivity and Born charges with their ground state (14 atoms, 112 k-points, further k-points of its own for the field's response): 11 s on 16 vCPUs (AMD EPYC).", "pydefect, image-charge correction: 2 s on 4 vCPUs (AMD EPYC).", "HSE06 ΔSCF core-level binding energy from a ground state and a spin-polarised core-hole run, with its final state rejected (84 atoms, 4 k-points): 42 min on 32 vCPUs (AMD EPYC).", "Together these used 22 vCPU-hours."]}}